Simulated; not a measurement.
{"formula": "AcWO4", "space_group": "C2/c", "property": "effective masses", "method": {"name": "r²SCAN+U without spin–orbit coupling or phonons, as the bare bands' conductivity masses, averaged over each edge's carriers at 300 K", "program": "The DFT code and BoltzTraP2 26.3.1"}, "notes": ["A carrier's mass is the harmonic mean over directions.", "The distance to the next band is the least at one k-point, among the states within 0.1 eV of the edge.", "Spin–orbit coupling on its heavy atoms can change the masses markedly.", "The moments are held in their order, which a real crystal may have lost at 300 K. Another order, even of nearly the same energy, can halve or double a heavy mass.", "Values are capped at 50 mₑ. A heavier mass is only rough, and the interpolation's noise can make it far too light.", "These masses can depend strongly on the U, and with the same U two codes differed by a quarter in one of our tests. Real carriers in such a crystal may hop as small polarons, which are left out.", "Coordinates of k are in the reciprocal axes of the conventional cell.", "The remaining notes are on the crystal's structure and ground state.", "The gap in r²SCAN+U may be too narrow, but a U on Mo or W can also open a gap in a crystal that is really a metal.", "The magnetic orders were compared without spin–orbit coupling, which is strong on W, and can change which is lowest.", "r²SCAN+U can choose the wrong magnetic order, or give one to a crystal that really has none.", "A U can give moments to a compound with one d electron that really has none, as it does the metal SrVO₃, and VO₂, whose ions really pair."], "caution": "Some of these results are doubtful; see the notes after them.", "structure": {"cell": {"a": 7.26, "b": 11.851, "c": 5.191, "beta": 128.17}, "sites": [["Ac", "4e", 0, 0.1345, 0.25], ["W", "4e", 0, 0.591, 0.25], ["O", "8f", 0.1267, 0.3008, 0.6385], ["O", "8f", 0.2161, 0.4687, 0.1916]], "relaxed_in": "r²SCAN+U (U = 3 eV on W)", "starting_structure": "a calculated one from the Alexandria database"}, "values": {"electron_mass_mₑ": 1.5, "electron_masses_by_direction_mₑ": {"at 5° from c": 0.86, "at 5° from the normal to the bc plane": 2.0, "along b": 2.6}, "electron_density_of_states_mass_mₑ": 1.5, "effective_density_of_conduction_states_at_300_K_per_cm3": 4.8e+19, "conduction_bottom_at": "zone-boundary point k = (0, 1, 0)", "distance_to_the_next_conduction_band_of_its_spin_eV": 0.84, "hole_mass_mₑ": 7.1, "hole_masses_by_direction_mₑ": {"at 2° from a": 2.7, "at 2° from the normal to the ab plane": 35, "along b": "over 50"}, "hole_density_of_states_mass_mₑ": 16, "effective_density_of_valence_states_at_300_K_per_cm3": 1.7e+21, "valence_top_at": "near k = (0.42, 0, −0.1)", "distance_to_the_next_valence_band_of_its_spin_eV": 2.17}, "ground_state": {"method": "r²SCAN+U", "program": "dft", "energy_above_hull_meV_per_atom": 77, "magnetic_order": "antiferromagnetic", "kind_of_order_is_decided_in_this_method": false}, "notes_on_the_results": {"notes": ["Holes, whose edge lies at a point near k = (0.42, 0, −0.1): 2.66 mₑ at 2° from a, 35.2 at 2° from the normal to the ab plane and 63 along b, with a harmonic mean of 7.14. Their density-of-states mass, with all bands and valleys, is 16.3 mₑ. At the edge's own wavevector, the next band of its spin lies 2.44 eV lower. Among the states within 0.1 eV of the edge, that vertical distance falls to about 2.17 eV.", "The remaining notes are on the crystal's structure and ground state.", "The lowest calculated mixture of competing phases rests on the fitted energy of W, with which that metal's compounds are usually off by 0.1 eV for each of its atoms, and seldom by over 0.3. Alloys and other metal-rich compounds of W are left out in r²SCAN+U, and one of them might lower the mixture.", "The magnetic order is undecided, since the lowest states are too close to rank with confidence.", "The gap depends on the order: in r²SCAN+U and on the same k-points, another state, with a net moment of 1.0 μB per formula unit, has a gap that is 0.33 eV narrower.", "A U works against bonds between atoms of Mo or W, and favours moments in their place. In this crystal, atoms of Mo or W have moments, and their polyhedra share edges or faces. Not all such neighbours really bond. But if these do, their moments, their couplings and the gap may be false, and a form with shorter bonds may be more stable. An oxide may also seem much more stable than it is: of 36 with such moments, the U lowered the energy above the hull in 28, and by over 100 meV per atom in 11."], "on_the_method": {"known_error": "We have no test on magnets or on bands as narrow as its holes', whose masses depend strongly on the functional and the U, and whose real carriers often hop as small polarons."}}, "run_times": {"this_property": ["r²SCAN+U single point with band energies, 6 runs (12 atoms, 224 k-points, spin-polarised): from 57 s (bands at 1 k-point) to 2.0 min (bands at 320 k-points) on 16 vCPUs (Intel Xeon), summing to 9.9 min.", "BoltzTraP2, band interpolation and Boltzmann transport (12 atoms, 4 bands, 591 irreducible k-points): 6 s on 4 vCPUs (Intel Xeon).", "Together these used 2.7 vCPU-hours."]}}